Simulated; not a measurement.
{"formula": "V5Mo4Ru", "space_group": "P4/mmm", "property": "optical response and colour of a metal", "method": {"name": "r²SCAN", "program": "dft", "known_error": "In our tests on 21 metals, its reflectance near 633 nm missed the measured one by 4 percentage points in the median, but by 19 to 28 in copper, TiN and AuAl₂, and in an earlier test by 38 in VN."}, "notes": ["The spectrum is that of independent particles, without local fields or spin–orbit coupling. The free electrons' damping isn't calculated, but taken as 0.1 eV. The transitions between bands are smeared by 0.1 eV, and their lifetimes, which would smooth peaks and dips, are left out.", "A reflectance is a flat surface's at normal incidence, and the colour is that of its mirror reflection in daylight. They and ε are means over polarisations. The film is free-standing and has that mean ε, and the sunlight is AM1.5G. The sphere is far smaller than the wavelength, and a value for a range is a mean over photon energy. The dip is the lowest clear local minimum from 390 to 750 nm, and its place is only rough.", "The lowest plasmon is taken as the first energy at which ε₁ rises through zero with an ε₂ under 2, or under 5 if that zero is sharp. The strongest peak of energy loss can lie far higher. Over 8 eV ε₁ often grazes zero, so the plasmon can be many eV wide, and another zero could have counted. Its energy hasn't been tested against measurement."], "values": {"unscreened_plasma_energy_of_free_electrons_eV": 5.95, "least_unscreened_plasma_energy_over_polarisations_eV": 5.04, "polarisation_of_plasmon_and_onset": "across c", "lowest_plasmon_eV": 11.18, "interband_onset_eV": null, "reflectance_percent": {"450 nm": 58, "550 nm": 60, "633 nm": 61, "650 nm": 61}, "permittivity_at_633_nm": {"ε1": -1.5, "ε2": 30}, "dip_in_reflectance": {"wavelength_nm": 420, "reflectance_percent": 57}, "interband_ε2": {"0.5 eV": 87, "0.75 eV": 51, "1 eV": 48, "1.25 eV": 40, "1.5 eV": 35, "2 eV": 29, "3 eV": 26, "5 eV": 15}, "plasmonic_quality_−ε1/ε2_at_633_nm": 0.05, "colour_CIELAB": {"L*": 82, "a*": 0, "b*": 1, "C*": 1}, "sunlight_absorbed_by_an_opaque_piece_percent": 34, "daylight_through_a_10_nm_film_percent": 14, "width_of_hyperbolic_range_eV": 0.0, "absorption_of_a_small_sphere_in_water_um2_per_um3": {"400 to 700 nm": 9.4, "700 to 1350 nm": 3.6}, "mean_interband_ε2_from_800_to_2500_nm": 48}, "structure": {"cell": {"a": 3.04, "c": 15.257}, "sites": [["V", "1a", 0, 0, 0], ["V", "2g", 0, 0, 0.2021], ["V", "2g", 0, 0, 0.4008], ["Mo", "2h", 0.5, 0.5, 0.1005], ["Mo", "2h", 0.5, 0.5, 0.3022], ["Ru", "1d", 0.5, 0.5, 0.5]], "relaxed_in": "r²SCAN", "starting_structure": "a calculated one from the Alexandria database"}, "ground_state": {"method": "r²SCAN", "program": "dft", "energy_above_hull_meV_per_atom": 22, "magnetic_order": "none"}, "notes_on_the_results": {"notes": ["The free electrons' plasma energy is 5.95 eV (6.4 across c and 5.0 along c). The plasmon is given for light polarised across c, where the crystal conducts best. That polarisation's ε₁ first rises through zero at 2.14 eV, but with an ε₂ of 30 that is too damped to count as a plasmon. The lowest zero that is sharp, or has little loss, is the plasmon at 11.18 eV.", "Up to 8 eV, the mean ε₂ of the transitions between bands has a local peak of 4.5 at 7.5 eV. For light polarised across c, the ε₂ of the transitions between bands is already over 1 at 0.3 eV, the lowest energy that is looked at, so no onset is given. A clear window, in which it stays under 1 just above the plasmon, is looked for only where the plasmon lies under 5 eV.", "The absorption of a small sphere of it in water has no strong, clear peak between 0.5 and 5 eV, but rises to 27 μm² per μm³ by 5 eV. The sphere's plasmon needs ε₁ near −3.5 and a small ε₂.", "From 2.65 eV to 3.17 eV, ε₁ is negative for one polarisation and positive for another, and that is the widest of several such stretches. But to count as hyperbolic it has to be larger in size than ε₂ in both, and no such range is 0.05 eV wide. Within that stretch it comes nearest at 2.84 eV, where ε is −1.9 + 27i across c and 2.9 + 23i along c."]}, "run_times": {"this_property": ["r²SCAN single point with independent-particle optics (10 atoms, 392 k-points, 164 bands, k·p interpolation between the k-points): 2.5 min on 4 vCPUs (Intel Xeon)."]}}